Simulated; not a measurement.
{"series": "Knocking atoms off bare amorphous InGaZnO₄, then modified (O replaced by 2 Cl: 9 in the cell, or 7.7 per nm²), along the normal", "what_changes": "the kicked atoms", "about": "These values are gathered from the members' own records, and the series may have further members that aren't given here. A pair of members is compared in the methods that have both. The methods disagree on it if two put it in opposite orders, each by more than any stated margin, and it's otherwise too close to tell if one is within that margin. Signs are counted likewise. A percentage is null where the mean size is within the margin. Agreement between methods doesn't show that they're right.", "quantities": [{"quantity": "the least kick that takes it off, in eV", "methods_and_checks": ["Molecular dynamics in r²SCAN in VASP, on few k-points, with each threshold found to within 3%. Where surfaces are compared, each has one site, chosen for its few bonds to the host, and beside a foreign atom if any is. It needn't be the easiest site. A group's atoms all get the same velocity, and the threshold for a recoil of just one of them could be quite different. A sample was searched again in other functionals. Three thresholds in r²SCAN were checked against electron-beam damage. A threshold's largest part is the energy to free an atom, which was checked by 24 elements' cohesive energies, without zero-point or spin–orbit terms. In r²SCAN those are a mean of 0.36 eV (6%) off, and the differences between elements 0.51 eV (25%), of which 94% have the right sign. The three thresholds meet the marks that were set beforehand, and those differences miss theirs, of 20%. Neither check has a surface of this sort, so it's unchecked."], "members": [{"member": "GaCl₂ from atom 79, with 2 bonds to Cl", "note": "GaCl₅Zn leaves. Its own record lists doubts.", "r²SCAN": 2.65}, {"member": "ZnCl₄Ga from atom 74, with 2 bonds to Cl", "note": "ZnCl₅Ga leaves. Its own record lists doubts.", "r²SCAN": 2.42}]}, {"quantity": "the frozen removal energy, in eV", "methods_and_checks": ["In VASP, on few k-points. The energy to take the kicked atoms far away with every atom frozen, theirs and the slab's, as single points on the r²SCAN structure. The slab and the free atoms are each neutral, and each the lowest that a few starting spins led to. The other methods start from r²SCAN's electronic states, and only rVV10 has long-range dispersion. Nothing relaxes, so it's more than a desorption energy. It can't be measured."], "members": [{"member": "GaCl₂ from atom 79, with 2 bonds to Cl", "note": "Its own record lists doubts.", "r²SCAN": 4.47, "r²SCAN+rVV10": 4.68, "PBEsol": 4.41, "RPBE": 3.72, "HSE06": 4.56}, {"member": "ZnCl₄Ga from atom 74, with 2 bonds to Cl", "note": "Its own record lists doubts.", "r²SCAN": 4.67, "r²SCAN+rVV10": 5.08, "PBEsol": 4.45, "RPBE": 3.63, "HSE06": 4.75}], "agreement": {"margin": 0.1, "all methods": {"on_each_member's_sign": {"agree": 2, "disagree": 0}, "on_each_pair's_order": {"agree": 0, "disagree": 0, "too_close_to_tell": 1}}, "r²SCAN+rVV10 against r²SCAN": {"on_each_member's_sign": {"agree": 2, "disagree": 0}, "on_each_pair's_order": {"agree": 1, "disagree": 0}, "mean_difference": 0.31, "mean_absolute_difference_as_percent_of_the_mean_size": 6.8, "mean_absolute_difference_in_changes_between_members_as_percent_of_their_mean_size": 100.0}, "PBEsol against r²SCAN": {"on_each_member's_sign": {"agree": 2, "disagree": 0}, "on_each_pair's_order": {"agree": 0, "disagree": 0, "too_close_to_tell": 1}, "mean_difference": -0.14, "mean_absolute_difference_as_percent_of_the_mean_size": 3.1, "mean_absolute_difference_in_changes_between_members_as_percent_of_their_mean_size": 80.0}, "RPBE against r²SCAN": {"on_each_member's_sign": {"agree": 2, "disagree": 0}, "on_each_pair's_order": {"agree": 0, "disagree": 0, "too_close_to_tell": 1}, "mean_difference": -0.895, "mean_absolute_difference_as_percent_of_the_mean_size": 19.6, "mean_absolute_difference_in_changes_between_members_as_percent_of_their_mean_size": 145.0}, "HSE06 against r²SCAN": {"on_each_member's_sign": {"agree": 2, "disagree": 0}, "on_each_pair's_order": {"agree": 1, "disagree": 0}, "mean_difference": 0.085, "mean_absolute_difference_as_percent_of_the_mean_size": 1.9, "mean_absolute_difference_in_changes_between_members_as_percent_of_their_mean_size": 5.0}}}]}